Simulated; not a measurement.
{"formula": "Ca2P2Se6", "space_group": "P2_1/c", "property": "vacancy", "of": {"defect": "Se vacancy", "site": ["Se", "4e", 0.2737, 0.7011, 0.9493], "charge": 0}, "method": {"name": "r²SCAN supercell, relaxed in a fixed cell", "program": "dft", "known_error": "In 25 pure metals the vacancy's energy was 0.3 eV from the measured one on average and up to 1.1 eV off, and five vacancies other than O's in compounds with a gap were 0.2 to 1.1 eV too low; no alloy or metallic compound was checked, and of magnetic compounds only two oxides, whose O vacancies were 0.3 and 0.9 eV too high."}, "notes": ["It is in a supercell of 60 atoms that repeats every 10.2 Å.", "In the compound the chemical potential of Se is at most its element's, and wherever it is lower, the vacancy costs less by as much.", "Only the neutral defect was calculated, though in a crystal with a gap a charged one may cost less.", "An element's sites are numbered in the order in which the structure lists them.", "The remaining notes are on the crystal's structure and ground state.", "The gap in r²SCAN is typically 20 to 30% too narrow, by our tests."], "caution": "The crystal's structure or ground state is in some doubt; see the notes after the results.", "structure": {"cell": {"a": 6.897, "b": 7.575, "c": 11.697, "beta": 124.04}, "sites": [["Ca", "4e", 0.2145, 0.1154, 0.2529], ["P", "4e", 0.1289, 0.6064, 0.0636], ["Se", "4e", 0.0947, 0.1898, 0.9352], ["Se", "4e", 0.2737, 0.7011, 0.9493], ["Se", "4e", 0.3877, 0.0127, 0.7631]], "relaxed_in": "r²SCAN", "starting_structure": "a measured one from the Crystallography Open Database"}, "values": {"formation_energy_with_its_atom_put_in_its_element_eV": 1.11, "the_same_with_no_atom_moved_eV": 1.55, "element_as": "trigonal Se (space group P3_121)", "change_of_net_moment_muB": 0.0}, "ground_state": {"method": "r²SCAN", "program": "dft", "energy_above_hull_meV_per_atom": 0, "magnetic_order": "none"}, "notes_on_the_results": {"notes": ["Of the sites that DFT relaxed, the cheapest is Se2.", "Relaxing moves the nearest atom, P, by 0.32 Å inwards.", "The crystal's gap in r²SCAN is 2.61 eV, and the vacancy leaves no level deep in it, and no free electrons or holes. Its filled levels lie in the valence band or near it, so any electrons that it frees lie that low, which doesn't rule out a deep donor.", "A learned potential (PET-OMat) gave DFT its first guesses, and found no other low minimum by pushing the atoms around this vacancy. From the undistorted crystal, DFT reached the same energy. Also relaxed: Se1, 0.02 eV higher (its largest move is P's 0.35 Å); Se3, 0.03 eV higher (its largest move is P's 0.29 Å).", "The remaining notes are on the crystal's structure and ground state.", "Learned potentials relaxed some other structures of this formula and put them higher, and DFT didn't calculate them, so one may still be lower."]}, "run_times": {"this_property": ["The learned potential PET-OMat, relaxations of a supercell with a vacancy (59 atoms, 3 defect positions): 64 s on 16 vCPUs (AMD EPYC).", "r²SCAN relaxation in a fixed cell, 6 runs (6 k-points): from 33 s (59 atoms, 7 steps) to 84 s (59 atoms, 5 steps) on 16 vCPUs (Intel Xeon), summing to 5.4 min.", "r²SCAN single point, 17 runs: from 12 s (20 atoms, 54 k-points) to 85 s (59 atoms, 6 k-points, spin-polarised) on 16 vCPUs, summing to 14 min.", "r²SCAN single point (20 atoms, 18 k-points): 11 s on 4 vCPUs (Intel Xeon).", "Together these used 5.4 vCPU-hours.", "Its runs, timed or not, include those on the perfect crystal, but not any shared ones behind its element's energy."]}}